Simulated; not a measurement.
{"defect": "a vacancy of O", "place": "2.3 Å from the electrode's outer plane at interface 2", "stack": "amorphous HfO₂ between Ru(0001) electrodes", "series": ["A vacancy of O, in a stack of amorphous HfO₂ between Ru(0001) electrodes, by its depth", "A vacancy of O at the interface, for amorphous HfO₂ between electrodes, by the electrode"], "model": "The clean cell has 204 atoms and an area of 95 Å², with sides of 9.8 and 9.8 Å. It repeats the electrode and the oxide with no vacuum, so it's a shorted capacitor with two interfaces, whose outer planes of metal are 19.0 Å apart. The electrode is 5 atomic planes of hcp Ru(0001). It has r²SCAN's lattice. The oxide has its exact formula, with no further oxygen for the electrode. So thin a glass lies partly in layers along the electrodes. The learned potential PET-MAD melted the oxide and cooled it over 19 ps to its bulk's density, with springs that kept the electrode whole and the layers from mixing. r²SCAN took the lowest of 2 such stacks, tried 14 local disturbances on it (none of the last round lowered it by over 0.06 eV), and relaxed its atoms and period. It is one model, and a real interface has many structures. A barrier comes from a straight line through the oxide's inner potentials, extended towards the metal, though in a glass they can bend. ", "method": "Plane-wave PAW DFT in our DFT code, with waves that fade out about a cutoff of 510 eV and end at 561, a shifted 2×2×1 k-mesh and 0.2 eV of Gaussian smearing, extrapolated to none. The meta-GGA r²SCAN relaxed all the atoms. The screened hybrid HSE06, the meta-GGA LAK and the GGA PBEsol are single points on its structures. Each functional's last run had a search for lower electronic states, and a free spin unless a note says otherwise. A hybrid gives the oxide the widest gap of these, and is the least suited to the metal. The learned potential PET-MAD relaxed 11 starts at this site. r²SCAN relaxed 3 of the resulting forms. Before r²SCAN's lowest form was chosen, another learned potential relaxed 64 distortions of the best so far, which gave no new form to try. The lattice is the clean stack's. Every formation energy includes r²SCAN's step to a 4×4×1 mesh, which is +0.01 eV. The oxide's band edges are its bulk's in the same functional, lined up by the potential at its inner atoms. A glass's lie in the tails of its bands. The cell is neutral, so any charge on the defect comes from the electrodes, whose Fermi level sets it. Every value is for this cell's 10.5 × 10¹³ defects per cm², with no correction to a lone defect. Inside the oxide that density favours smaller charges, lowers a positive defect's levels and raises a negative one's. No value has vibrations or temperature.", "known_errors": "Against 10 measured barriers for electrons, in stacks with stoichiometric interfaces, HSE06 was 1.34 eV off on average (42% of their size), mostly too low. That failed our check, as it did no better between like cases than predicting no change. Against 8 measured barriers for electrons, in stacks with oxidised interfaces, HSE06 was 0.80 eV off on average (25% of their size), mostly too low. That failed our check, as it did no better between like cases than predicting no change. A defect's shift of the barrier had the measured sign in 9 of 9 cases in HSE06, as a median over sites, though 7 of those medians were under 0.1 eV. No formation energy or size of a shift was checked. Where this model's barriers differ from a real gate's, a defect inside the oxide can take another charge there, and its energy differs by about its charge times that. In r²SCAN, doubling the cell's area (at one k-point) lowered the formation energies of charged defects inside the oxide by 0.07 to 0.21 eV in HfO₂ (four cases, averaging 3.5% of their mean size) and by 0.4 to 0.5 eV in SiO₂ (three, 23%). It moved two in amorphous Al₂O₃ by −0.1 and +0.7 eV, the second of which had rebuilt the small cell's glass, and two at an interface by up to 0.06 eV. A harder search, from other random starts, agreed within 0.02 eV in 22 of 23 sampled cases, and lowered one O vacancy in a glass by 1.4 eV (23%). Both used only PET-MAD. Further starts from another learned potential lowered 5 of 50 cases by over 0.1 eV, by a median of 0.4 eV (19%) and up to 4.8, and the method says whether this case had those. No search annealed, so a lower form can still be missed, above all in a glass.", "notes": ["In every relaxation with r²SCAN the vacancy hopped or its surroundings rebonded, so those values are of what it became. The place, bonds and peaks given are the first site's, and it may now lie several Å from there.", "In r²SCAN O166 has left its site, 2.1 Å from the electrode's outer plane at interface 2, for a place 2.6 Å away and 2.4 Å from the electrode's outer plane at interface 2. So the values are of the defect together with that rearrangement.", "With a free spin HSE06 makes a false magnet of this electrode (0.26 μB on its average atom), so its values here have no spin.", "In LAK the spins of far atoms differ from the clean stack's, which adds noise to that energy."], "conventions": "A formation energy exchanges atoms with O₂ molecules. Edges and peaks count from the Fermi level, and the near atoms' places from the defect, with z rising through the oxide from interface 1 to 2. The barrier runs from the Fermi level to the oxide's conduction edge. The bands' shift fades towards a far electrode because the two are shorted. A peak is one in the density of Kohn–Sham states on the oxide's atoms near the defect, between −5 and +2.8 eV, and isn't a charge transition level. An orbital of both spins that lay wholly on those atoms would count as two states. The energy of moving this site's O atom elsewhere is the vacancy's formation energy plus that of the O in its new place, in a separate cell with r²SCAN's structure, so the two don't interact. A negative scavenging energy means that the electrode's interior would take it. An O that is added at the interface often takes another's site and pushes that one along it or into the oxide, so its energy depends on this model's structure.", "the_site_in_the_clean_stack_in_r²SCAN": [{"atom": "O84", "bonds_angstrom": ["Hf 2.04", "Hf 2.11", "Ru 2.32", "Hf 2.36"], "bader_charge": -1.33}], "formation_energy_eV": {"HSE06": 3.58, "LAK": 3.85, "r²SCAN": 3.94, "PBEsol": 3.81}, "scavenging_energies_eV": {"between the electrode's inner atoms": {"HSE06": 4.66, "LAK": 4.95, "r²SCAN": 4.86, "PBEsol": 4.6}}, "moving_its_O_to_the_nearer_interface_eV": {"HSE06": 0.54, "LAK": 0.69, "r²SCAN": 0.68, "PBEsol": 0.61}, "electron_barrier_of_the_clean_interface_eV": {"HSE06": 2.7, "LAK": 2.25, "r²SCAN": 2.17, "PBEsol": 1.89}, "agreement_of_the_functionals": {"formation_energy": "the same sign in all, with a spread of 0.36 eV, or 9% of its mean size"}, "relaxed_structure": {"r²SCAN": {"bonds_angstrom": {"Hf181": {"O192": 2.01, "O96": 2.02, "O166": 2.04, "O198": 2.1, "O194": 2.15, "O119": 2.2}, "Hf118": {"O139": 1.99, "O153": 2.03, "O166": 2.04, "O136": 2.08, "Ru8": 2.79}, "Ru7": {"O166": 2.42, "Ru24": 2.63, "Ru20": 2.63, "Ru11": 2.65, "Ru8": 2.65, "Ru23": 2.65, "Ru4": 2.67, "Ru10": 2.7, "Ru3": 2.74, "Ru6": 2.84}, "Hf82": {"O187": 1.97, "O92": 2.06, "O198": 2.07, "O139": 2.18, "O166": 2.4, "O154": 2.47, "Ru11": 2.91}}, "distances_across_the_vacancy_angstrom": {"Hf181–Ru7": {"now": 3.3, "clean": 3.32}, "Hf118–Hf82": {"now": 3.32, "clean": 3.41}, "Hf181–Hf82": {"now": 3.47, "clean": 3.46}, "Hf118–Ru7": {"now": 3.63, "clean": 3.57}, "Hf181–Hf118": {"now": 3.9, "clean": 3.81}, "Ru7–Hf82": {"now": 3.82, "clean": 3.92}}, "new_bonds_between_host_atoms_angstrom": {"Ru7–O166": 2.42, "Hf82–O166": 2.4, "O166–Hf181": 2.04}, "broken_bonds_angstrom": {"Ru4–O166": 3.64, "Hf79–O166": 3.62, "O142–Hf197": 3.47}, "largest_move_of_a_host_atom_angstrom": {"within 5 Å": 2.57, "beyond": 0.38}, "near_atoms_angstrom": {"O166": [0.14, -0.07, -0.12], "Hf181": [1.07, 1.62, -0.76], "Hf118": [-0.05, -2.09, -0.39], "Hf82": [-2.18, 0.46, -0.45], "Ru7": [0.54, 0.34, 2.23], "O198": [-0.97, 2.12, -0.7], "O139": [-2.0, -1.72, -0.58], "O96": [1.29, 0.93, -2.64], "O194": [2.98, 0.97, -0.03], "Ru11": [-2.04, -0.25, 2.37], "O136": [0.14, -1.96, -2.46], "Ru8": [-0.16, -2.21, 2.39], "O142": [2.57, -1.37, -1.77], "O187": [-2.42, 0.43, -2.4], "O192": [1.14, 3.31, 0.34], "Ru10": [-1.26, 2.34, 2.31], "Ru4": [2.41, -1.56, 2.3], "O92": [-3.47, 1.98, 0.07], "Ru3": [3.2, 1.04, 2.21], "Ru6": [1.34, 3.07, 2.33], "O153": [0.18, -4.05, -0.9], "O119": [2.51, 2.97, -1.73], "Ru24": [-0.51, -0.66, 4.42], "O154": [-4.53, -0.13, -0.95], "Ru23": [0.23, 1.93, 4.34], "Ru20": [2.11, 0.01, 4.32]}}}, "electrons": {"HSE06": {"oxide_edges_nearest_the_defect_in_the_clean_stack_eV": {"valence": -2.86, "conduction": 2.7}, "those_edges_as_the_layer_of_defects_shifts_them_eV": {"valence": -3.0, "conduction": 2.55}, "peaks_that_it_adds_in_that_gap": "none found", "bader_electrons_gained_by_the_electrode": 0.93, "bader_charges": {"Hf181": 2.74, "Hf118": 2.53, "Ru7": 0.04, "Hf82": 2.6}, "their_changes_from_the_clean_stack": {"Hf181": 0.0, "Hf118": -0.1, "Ru7": -0.04, "Hf82": -0.05}, "shift_of_the_oxide's_bands_eV_by_distance_from_that_interface": {"5 Å": -0.16, "8 Å": -0.14, "10 Å": -0.14, "13 Å": -0.07, "15 Å": -0.05}}, "LAK": {"oxide_edges_nearest_the_defect_in_the_clean_stack_eV": {"valence": -2.34, "conduction": 2.24}, "those_edges_as_the_layer_of_defects_shifts_them_eV": {"valence": -2.46, "conduction": 2.13}, "peaks_that_it_adds_in_that_gap": "none found", "bader_electrons_gained_by_the_electrode": 0.98, "bader_charges": {"Hf181": 2.75, "Hf118": 2.53, "Ru7": 0.03, "Hf82": 2.61}, "their_changes_from_the_clean_stack": {"Hf181": 0.0, "Hf118": -0.1, "Ru7": -0.04, "Hf82": -0.04}, "spin_on_the_near_atoms_muB": 0.0, "shift_of_the_oxide's_bands_eV_by_distance_from_that_interface": {"5 Å": -0.12, "8 Å": -0.12, "10 Å": -0.11, "13 Å": -0.05, "15 Å": -0.03}}, "r²SCAN": {"oxide_edges_nearest_the_defect_in_the_clean_stack_eV": {"valence": -2.28, "conduction": 2.17}, "those_edges_as_the_layer_of_defects_shifts_them_eV": {"valence": -2.4, "conduction": 2.05}, "peaks_that_it_adds_in_that_gap": "none found", "bader_electrons_gained_by_the_electrode": 0.91, "bader_charges": {"Hf181": 2.69, "Hf118": 2.47, "Ru7": 0.04, "Hf82": 2.55}, "their_changes_from_the_clean_stack": {"Hf181": 0.0, "Hf118": -0.1, "Ru7": -0.04, "Hf82": -0.05}, "spin_on_the_near_atoms_muB": 0.0, "shift_of_the_oxide's_bands_eV_by_distance_from_that_interface": {"5 Å": -0.13, "8 Å": -0.12, "10 Å": -0.12, "13 Å": -0.06, "15 Å": -0.04}}, "PBEsol": {"oxide_edges_nearest_the_defect_in_the_clean_stack_eV": {"valence": -2.01, "conduction": 1.88}, "those_edges_as_the_layer_of_defects_shifts_them_eV": {"valence": -2.11, "conduction": 1.78}, "peaks_that_it_adds_in_that_gap": "none found", "bader_electrons_gained_by_the_electrode": 0.82, "bader_charges": {"Hf181": 2.58, "Hf118": 2.35, "Ru7": 0.04, "Hf82": 2.43}, "their_changes_from_the_clean_stack": {"Hf181": 0.0, "Hf118": -0.11, "Ru7": -0.04, "Hf82": -0.05}, "spin_on_the_near_atoms_muB": 0.0, "shift_of_the_oxide's_bands_eV_by_distance_from_that_interface": {"5 Å": -0.12, "8 Å": -0.1, "10 Å": -0.1, "13 Å": -0.05, "15 Å": -0.03}}}, "in_a_second_code": {"about": "r²SCAN single points in VASP at 600 eV, on the same structures and 2×2×1 mesh, with and without spin, and with its own molecules' energies and our DFT code's step to the denser mesh.", "formation_energy_eV": 4.0, "shift_of_the_barrier_eV": -0.21}, "run_times": ["search of the defect's forms with the learned potential PET-MAD, 3 runs (203 to 205 atoms): 267 to 339 s each on 16 vCPUs (AMD EPYC).", "relaxation with r²SCAN in our DFT code, 18 runs (203 to 205 atoms): 102 to 912 s each on 16 vCPUs (AMD EPYC, Intel Xeon).", "single point with r²SCAN in our DFT code, 8 runs (203 to 205 atoms): 443 to 1,947 s each on 16 vCPUs (AMD EPYC, Intel Xeon).", "relaxations with a learned potential, and not DFT, 3 runs (203 to 205 atoms): 6 to 17 s each on one shared H100.", "single point with HSE06 in our DFT code, 4 runs (203 to 205 atoms): 63 to 1,235 s each on one H200.", "single point with LAK in our DFT code, 4 runs (203 to 205 atoms): 3,560 to 6,884 s each on 16 vCPUs (AMD EPYC).", "single point with PBEsol in our DFT code, 4 runs (203 to 205 atoms): 479 to 1,218 s each on 16 vCPUs (AMD EPYC).", "survey of an interstitial's places with the learned potential PET-MAD, 2 runs (205 atoms): 71 to 101 s each on 16 vCPUs (AMD EPYC, Intel Xeon).", "single point with HSE06 in our DFT code (205 atoms): 74 s on one H100."]}